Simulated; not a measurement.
{"formula": "CuRhVS4", "space_group": "Imma", "property": "magnetic moments under pressure", "method": {"name": "r²SCAN, from cells of slightly less and more volume with the shape and atoms relaxed, at 0 K", "program": "dft", "known_error": "In our tests of r²SCAN on three strongly magnetic metals, the net moment's fall with pressure was within 12% of the measured one in two of them, but three times too small in YFe₂, and in 29 crystals whose d ln m/d ln V was 1 or more, another meta-GGA found no magnetic order in half, and typically differed by a factor of two in the rest."}, "notes": ["The remaining notes are on the crystal's structure and ground state.", "Without a U, r²SCAN can turn an insulating sulfide or selenide with moments into a metal, as r²SCAN did GaV₄S₈ in our tests, though most such metals had no gap in HSE06 either.", "r²SCAN can give a metal moments that are too large, or that the real one lacks, and can choose the wrong order."], "structure": {"cell": {"a": 6.714, "b": 7.118, "c": 9.875}, "sites": [["Cu", "4e", 0, 0.25, 0.631], ["Rh", "4a", 0, 0, 0], ["V", "4c", 0.25, 0.25, 0.25], ["S", "8h", 0, 0.0113, 0.2414], ["S", "8i", 0.2353, 0.25, 0.0076]], "relaxed_in": "r²SCAN", "starting_structure": "a calculated one from the Alexandria database"}, "values": {"log_moment_slope_with_log_volume": 1.12, "hydrostatic_bulk_modulus_GPa": 110}, "ground_state": {"method": "r²SCAN", "program": "dft", "energy_above_hull_meV_per_atom": 11, "magnetic_order": "ferromagnetic"}, "notes_on_the_results": {"notes": ["With 2% less and more volume (steps of 0.02 in ln V), and the shape and atoms relaxed, in the same magnetic order, the pressure changes by +2.30 and −2.08 GPa, which is a bulk modulus of 110 GPa. Each 1% of volume changes a by 0.41%, b by 0.25% and c by 0.34%.", "The integral of the spin density's size, which is 0.33 μB per atom, changes by −2.24% when squeezed and by +2.23% when stretched, so d ln m/d ln V is 1.12. The net moment changes by −0.001 and −0.002 μB per formula unit."]}, "run_times": {"this_property": ["r²SCAN relaxation in a fixed cell, 6 runs (14 atoms, 384 k-points, spin-polarised): from 44 s (2 steps) to 61 s (3 steps) on 16 vCPUs (Intel Xeon), summing to 5.1 min."]}}